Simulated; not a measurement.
{"formula": "Rb5ErMo4O16", "space_group": "P2/c", "property": "effective masses", "method": {"name": "r²SCAN without spin–orbit coupling or phonons, as the bare bands' conductivity masses, averaged over each edge's carriers at 300 K", "program": "Our DFT code and BoltzTraP2 26.3.1"}, "notes": ["A carrier's mass is the harmonic mean over directions.", "The distance to the next band is the least at one k-point, among the states within 0.1 eV of the edge.", "A density-of-states mass gives the effective density of states at 300 K, and can lie under the conductivity mass where a band isn't parabolic.", "Real 4f levels, which are left out, can lie within the gap, and then take the place of a band edge.", "Values are capped at 50 mₑ. A heavier mass is only rough, and the interpolation's noise can make it far too light.", "Coordinates of k are in the reciprocal axes of the conventional cell.", "The remaining notes are on the crystal's structure and ground state.", "Er is calculated as trivalent, with its 4f electrons held in the core, so their moment and levels are left out. Its PAW file is pslibrary's, regenerated with an added f projector that was set by agreement with VASP.", "The gap in r²SCAN is usually too narrow, but the 4f levels that are left out, above all Pr's and Tb's, can really lie inside a wide gap, and make the real one narrower still."], "caution": "Some of these results are doubtful; see the notes after them.", "values": {"electron_mass_mₑ": 19, "electron_masses_by_direction_mₑ": {"along c": 9.2, "normal to the bc plane": 23, "along b": "over 50"}, "electron_density_of_states_mass_mₑ": 10, "effective_density_of_conduction_states_at_300_K_per_cm3": 8.5e+20, "conduction_bottom_at": "Γ", "distance_to_the_next_conduction_band_eV": 0.0, "hole_mass_mₑ": 14, "hole_masses_by_direction_mₑ": {"along b": 8.6, "at 2° from c": 10, "at 2° from the normal to the bc plane": "over 50"}, "hole_density_of_states_mass_mₑ": 11, "effective_density_of_valence_states_at_300_K_per_cm3": 8.8e+20, "valence_top_at": "zone-boundary point k = (0.5, 0.5, 0)", "distance_to_the_next_valence_band_eV": 0.0}, "structure": {"cell": {"a": 11.505, "b": 8.019, "c": 11.17, "beta": 113.53}, "sites": [["Rb", "2e", 0, 0.113, 0.25], ["Rb", "4g", 0.089, 0.3707, 0.6437], ["Rb", "4g", 0.3919, 0.1545, 0.8423], ["Er", "2f", 0.5, 0.409, 0.25], ["Mo", "4g", 0.2133, 0.1532, 0.0542], ["Mo", "4g", 0.3022, 0.3516, 0.4432], ["O", "4g", 0.1294, 0.2904, 0.1117], ["O", "4g", 0.1433, 0.4058, 0.3944], ["O", "4g", 0.1495, 0.1736, 0.8832], ["O", "4g", 0.1902, 0.0492, 0.6006], ["O", "4g", 0.3197, 0.142, 0.4147], ["O", "4g", 0.3732, 0.4711, 0.3537], ["O", "4g", 0.3838, 0.388, 0.6159], ["O", "4g", 0.3807, 0.2119, 0.1201]], "relaxed_in": "r²SCAN", "starting_structure": "a calculated one from the Materials Project"}, "ground_state": {"method": "r²SCAN", "program": "our DFT code", "energy_above_hull_meV_per_atom": 0, "magnetic_order_without_4f_moments": "none"}, "notes_on_the_results": {"notes": ["Electrons, whose edge lies at Γ: 9.20 mₑ along c, 22.6 normal to the bc plane and 140 along b, with a harmonic mean of 18.8. Their density-of-states mass, with all bands and valleys, is 10.5 mₑ. At the edge's own wavevector, the next band lies 0.06 eV higher. Among the states within 0.1 eV of the edge, that vertical distance falls to zero.", "Holes, whose edge lies at the zone-boundary point k = (0.5, 0.5, 0): 8.58 mₑ along b, 10.1 at 2° from c and 320 at 2° from the normal to the bc plane, with a harmonic mean of 13.7. Their density-of-states mass, with all bands and valleys, is 10.7 mₑ. At the edge's own wavevector, the next band lies 0.02 eV lower. Among the states within 0.1 eV of the edge, that vertical distance falls to zero.", "A check of the slopes at some points suggests that the interpolation makes the electrons about 8% too heavy."], "on_the_method": {"known_error": "We have no test on bands as narrow as its electrons' and holes', whose masses depend strongly on the functional, and whose real carriers often hop as small polarons."}}, "run_times": {"this_property": ["Our DFT code, r²SCAN single point with band energies, 5 runs (52 atoms, 12 k-points): from 21 s (bands at 10 k-points) to 2.6 min (bands at 320 k-points) on 16 vCPUs (AMD EPYC), summing to 7.2 min.", "BoltzTraP2, band interpolation and Boltzmann transport (52 atoms, 26 bands, 142 irreducible k-points): 6 s on 4 vCPUs (AMD EPYC).", "Together these used 1.9 vCPU-hours."]}}